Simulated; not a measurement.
{"formula": "K2TlCdBr6", "space_group": "P2_1/c", "property": "electric field gradients and quadrupole couplings", "method": {"name": "r²SCAN+rVV10", "program": "dft", "known_error": "In our tests on 74 crystals, 83 quadrupole couplings of various elements lay typically 10% from the measured ones, and within 25% four times in five, though small ones can be far off."}, "notes": ["The gradients are for atoms at rest. Vzz is the tensor's principal value of largest size. A coupling is the size of eQVzz/h, for the isotope's tabulated quadrupole moment Q (Stone, IAEA, INDC(NDS)-0833, 2021). A site's number counts its element's sites in the structure's order.", "Spin–orbit coupling is left out, which can move the gradients at and beside Tl. In our tests it moved some heavy elements' by next to nothing, and Bi's in Bi₂Se₃ by over half.", "We haven't compared a gradient at Tl with measurement, so the known error doesn't cover it."], "caution": "Some of these results are doubtful; see the notes after them.", "values": {"sites": {"K": {"Vzz_1e21_V_per_m2": -0.67, "asymmetry": 0.35, "isotope": "39K", "quadrupole_coupling_size_MHz": 0.973, "highest_NQR_line_MHz": 0.496}, "Tl": {"Vzz_1e21_V_per_m2": 3.43, "asymmetry": 0.15}, "Cd": {"Vzz_1e21_V_per_m2": 1.61, "asymmetry": 0.32}, "Br1": {"Vzz_1e21_V_per_m2": 27.6, "asymmetry": 0.24, "Vzz_axis": "at 17° to its shortest bond (to Cd)", "isotope": "79Br", "quadrupole_coupling_size_MHz": 206, "highest_NQR_line_MHz": 104}, "Br2": {"Vzz_1e21_V_per_m2": 25.9, "asymmetry": 0.09, "Vzz_axis": "at 19° to its shortest bond (to Cd)", "isotope": "79Br", "quadrupole_coupling_size_MHz": 193, "highest_NQR_line_MHz": 96.7}, "Br3": {"Vzz_1e21_V_per_m2": 26.4, "asymmetry": 0.07, "Vzz_axis": "at 17° to its shortest bond (to Cd)", "isotope": "79Br", "quadrupole_coupling_size_MHz": 197, "highest_NQR_line_MHz": 98.5}}}, "structure": {"cell": {"a": 7.401, "b": 7.998, "c": 13.132, "beta": 124.43}, "sites": [["K", "4e", 0.2866, 0.0914, 0.7517], ["Tl", "2a", 0, 0, 0], ["Cd", "2d", 0.5, 0, 0.5], ["Br", "4e", 0.1489, 0.0221, 0.2587], ["Br", "4e", 0.2432, 0.6818, 0.0512], ["Br", "4e", 0.3773, 0.2007, 0.0536]], "relaxed_in": "r²SCAN+rVV10", "starting_structure": "a calculated one from the Alexandria database"}, "ground_state": {"method": "r²SCAN+rVV10", "program": "dft", "energy_above_hull_meV_per_atom": 49, "magnetic_order": "none"}, "notes_on_the_results": {"notes": ["By Löwdin's projections, Br1's p orbital along the axis of Vzz holds 1.69 electrons, and the two across it 1.93 each on average; Br2's p orbital along the axis of Vzz holds 1.71 electrons, and the two across it 1.93 each on average; Br3's p orbital along the axis of Vzz holds 1.70 electrons, and the two across it 1.93 each on average. These counts move charge from anions to cations, so they compare only between sites with like neighbours, and to about 0.03 electron. In our tests such counts followed large changes of a gradient, but not always those of about 10%.", "At K, Tl and Cd, a coarser mesh of k-points may change the gradient by up to a quarter, or by 0.04 × 10²¹ V/m² where it is small.", "The remaining notes are on the crystal's structure and ground state.", "In our runs, under 1% of the halogen-rich crystals that began from a measured structure were metals without moments. So the real crystal may distort, split its valences or take moments, and have a gap, though HSE06 seldom opened one in such a metal's own structure."]}, "run_times": {"this_property": ["r²SCAN+rVV10 single point with electric field gradients, 2 runs (20 atoms): 31 s (150 k-points) and 62 s (288 k-points) on 16 vCPUs (Intel Xeon).", "r²SCAN+rVV10 single point (20 atoms, 150 k-points): 51 s on 16 vCPUs (Intel Xeon).", "Together these used 38 vCPU-minutes."]}}